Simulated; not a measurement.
{"formula": "AgV2(PO4)(P2O7)", "space_group": "C2/c", "property": "magnetic ground state among collinear orders", "method": {"name": "r²SCAN+U (U = 1 eV on V)", "program": "dft", "known_error": "On oxides and halides with a U in our tests, it told rightly whether a magnet has a net moment or is an antiferromagnet in 158 of 184, missed measured ordered moments by 0.3 μB on average, and gave an order to 10 of 11 that really have none. Its competing phases and elements may have used any of our builds. Put on one zero, their energies agreed within 0.13 meV per atom in nine of ten, but about one magnetic run in fifty ended in another state."}, "notes": ["The moments are spins alone, and a site's is that within a sphere whose radius is about 0.4 of its atom's shortest bond.", "In our tests on oxides, the gap in r²SCAN with a U missed measured ones by 0.5 eV on average, and was about as often too wide as too narrow."], "caution": "Some of these results are doubtful; see the notes after them.", "structure": {"cell": {"a": 11.584, "b": 8.569, "c": 8.765, "beta": 114.35}, "sites": [["Ag", "4c", 0.25, 0.25, 0], ["V", "8f", 0.1249, 0.239, 0.5406], ["P", "4e", 0, 0.9581, 0.25], ["P", "8f", 0.1121, 0.438, 0.215], ["O", "4e", 0, 0.5154, 0.25], ["O", "8f", 0.0552, 0.331, 0.0648], ["O", "8f", 0.0702, 0.0551, 0.4064], ["O", "8f", 0.1004, 0.1477, 0.7283], ["O", "8f", 0.1878, 0.344, 0.3762], ["O", "8f", 0.1875, 0.4276, 0.6927]], "relaxed_in": "r²SCAN+U (U = 1 eV on V)", "starting_structure": "a calculated one from the Materials Project"}, "values": {"magnetic_order": "ferromagnetic", "kind_of_order_is_decided_in_this_method": true, "net_moment_μB_per_formula_unit": 4.0, "magnetisation_T": 0.24, "site_moments_μB": {"V": 1.52}, "list_of_orders": [{"order": "parallel spins", "energy_meV_per_magnetic_atom": 0}, {"order": "spins opposed in none of the V–V pairs at 3.26 Å, none at 4.71 Å and all at 4.89 Å", "energy_meV_per_magnetic_atom": 1.2}, {"order": "spins opposed in all of the V–V pairs at 3.26 Å, none at 4.71 Å and none at 4.89 Å", "energy_meV_per_magnetic_atom": 1.4}, {"order": "spins opposed in half of the V–V pairs at 3.26 Å, none at 4.71 Å and all at 4.89 Å", "energy_meV_per_magnetic_atom": 1.6}]}, "ground_state": {"method": "r²SCAN+U", "program": "dft", "energy_above_hull_meV_per_atom": 7}, "notes_on_the_results": {"notes": ["By their coarse meshes of k-points, the list's energies can be several meV off.", "The crystal's relaxation began in space group C2 with 34 atoms in the primitive cell, and ended within 0.03 Å of the higher symmetry of space group C2/c.", "This is the lowest state found from 11 collinear starts. The list's distances and energies, per V, are from rougher runs with fewer k-points, on the structure relaxed from parallel spins. With the two compared states relaxed and with the full k-points, the best other state (spins opposed in all of the pairs at 3.26 Å, none at 4.71 Å and none at 4.89 Å) lies 1.2 meV per V higher. The list leaves out further states, from +2.1 up.", "The electrons with a U may settle in several states, and this is the lowest that a search found in this cell."]}}